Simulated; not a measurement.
{"formula": "AgAsS2", "space_group": "P2_1", "property": "effective masses", "method": {"name": "r²SCAN without spin–orbit coupling or phonons, as the bare bands' conductivity masses, averaged over each edge's carriers at 300 K", "program": "The DFT code and BoltzTraP2 26.3.1", "known_error": "In our tests against HSE06 with spin–orbit coupling, r²SCAN's mean masses were 8% off for the electrons of 12 semiconductors and 13% off for the holes of nine, which were mostly too light."}, "notes": ["A carrier's mass is the harmonic mean over directions.", "The distance to the next band is the least at one k-point, among the states within 0.1 eV of the edge.", "Coordinates of k are in the reciprocal axes of the conventional cell.", "The remaining notes are on the crystal's structure and ground state.", "r²SCAN puts Cu's and Ag's filled d levels too high, so such a compound's gap is typically 0.6 to 1.1 eV too narrow, and can close."], "caution": "Some of these results are doubtful; see the notes after them.", "structure": {"cell": {"a": 5.248, "b": 4.359, "c": 7.577, "beta": 91.95}, "sites": [["Ag", "2a", 0.1497, 0, 0.1036], ["As", "2a", 0.2792, -0.0091, 0.6134], ["S", "2a", 0.2989, 0.636, 0.3797], ["S", "2a", 0.3037, 0.6821, 0.8473]], "relaxed_in": "r²SCAN", "starting_structure": "a calculated one from the Alexandria database"}, "values": {"electron_mass_mₑ": 0.4, "electron_masses_by_direction_mₑ": {"at 3° from a": 0.19, "along b": 0.85, "at 3° from the normal to the ab plane": 1.2}, "electron_density_of_states_mass_mₑ": 0.53, "effective_density_of_conduction_states_at_300_K_per_cm3": 9.7e+18, "conduction_bottom_at": "zone-boundary point k = (0.5, 0, 0)", "distance_to_the_next_conduction_band_eV": 0.85, "hole_mass_mₑ": 0.69, "hole_masses_by_direction_mₑ": {"at 25° from a": 0.44, "along b": 0.87, "at 8° from [101]": 1.1}, "hole_density_of_states_mass_mₑ": 1.5, "effective_density_of_valence_states_at_300_K_per_cm3": 4.6e+19, "valence_top_at": "near k = (0.5, 0.34, 0)", "distance_to_the_next_valence_band_eV": 0.29}, "ground_state": {"method": "r²SCAN", "program": "dft", "energy_above_hull_meV_per_atom": 30, "magnetic_order": "none"}, "notes_on_the_results": {"notes": ["HSE06 puts the valence top at zone-boundary point k = (0.5, 0, −0.5), so the holes' masses may differ from these.", "The remaining notes are on the crystal's structure and ground state.", "The crystal lies 30 meV per atom above another structure of this formula, a measured one (COD 9008166) in space group R-3."]}, "run_times": {"this_property": ["r²SCAN single point with band energies, 2 runs (8 atoms, 60 k-points): 5 s (bands at 1 k-point) and 28 s (bands at 91 k-points) on 4 vCPUs.", "r²SCAN single point with band energies, 4 runs (8 atoms, 60 k-points): from 9 s to 17 s (both of those: bands at 320 k-points) on 16 vCPUs, summing to 47 s.", "BoltzTraP2, band interpolation and Boltzmann transport (8 atoms, 3 bands, 609 irreducible k-points): 8 s on 4 vCPUs (AMD EPYC).", "Together these used 15 vCPU-minutes."]}}